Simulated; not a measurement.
{"formula": "SrCrO3", "space_group": "P4/mmm", "property": "vacancy", "of": {"defect": "Sr vacancy", "charge": 0}, "method": {"name": "r²SCAN+U (U = 1 eV on Cr) supercell, relaxed in a fixed cell", "program": "dft", "known_error": ""}, "notes": ["It is in an antiferromagnetic supercell of 80 atoms that repeats every 10.7 Å.", "No start put an electron or a hole on a chosen atom, so a lower state in which one is trapped may have been missed.", "In the compound the chemical potential of Sr is at most its element's, and wherever it is lower, the vacancy costs less by as much.", "The remaining notes are on the crystal's structure and ground state.", "r²SCAN+U can choose the wrong magnetic order, or give one to a crystal that really has none.", "With a U, an order of the d orbitals can distort a crystal far more than it really does."], "caution": "Some of these results are doubtful; see the notes after them.", "values": {"formation_energy_with_its_atom_put_in_its_element_eV": 8.3, "the_same_with_no_atom_moved_eV": 8.97, "element_as": "fcc Sr (space group Fm-3m, ferromagnetic in r²SCAN, unlike the real metal; the moments lower that metal by about 8 meV per Sr atom)", "change_of_net_moment_muB": 0.0}, "structure": {"cell": {"a": 3.783, "c": 3.892}, "sites": [["Sr", "1a", 0, 0, 0], ["Cr", "1d", 0.5, 0.5, 0.5], ["O", "1c", 0.5, 0.5, 0], ["O", "2e", 0, 0.5, 0.5]], "relaxed_in": "r²SCAN+U (U = 1 eV on Cr)", "starting_structure": "a calculated one from the Materials Project"}, "ground_state": {"method": "r²SCAN+U", "program": "dft", "energy_above_hull_meV_per_atom": 46, "magnetic_order": "antiferromagnetic"}, "notes_on_the_results": {"notes": ["Another defect let the crystal relax to a form that is 9 meV per atom lower, so the crystal may be unstable, though in a metal so small a gain may come from the sampling of k-points.", "Relaxing moves the nearest atoms: 12 O by 0.03 Å outwards on average.", "A learned potential (PET-OMat) gave DFT its first guess, and found no other low minimum by pushing the atoms around this vacancy.", "The remaining notes are on the crystal's structure and ground state.", "The crystal's relaxation began in space group Pm-3m with 5 atoms in the primitive cell, and didn't keep that symmetry.", "Another structure of this formula, one built by analogy with a form of SrMoO₃, in space group P4/mmm too but with its atoms arranged differently, lies 14 meV per atom below the crystal.", "The Cr ions lie on a symmetry axis and, by a rough count from the net moment, may have their d level partly filled. Uniform strains that split it led to no clearly lower state, but no run started from a Jahn–Teller distortion that alternates from ion to ion. So r²SCAN+U could have missed a gap that needs such a distortion, or an order of the orbitals or charges.", "The crystal comes out as a metal with its U, which suits insulators: a U favours moments, and an order of charges or orbitals that would open a gap can be missed."]}, "run_times": {"this_property": ["The learned potential PET-OMat, relaxations of a supercell with a vacancy (79 atoms, 1 defect position): 66 s on 16 vCPUs (AMD EPYC).", "r²SCAN+U relaxation in a fixed cell, 2 runs (16 k-points, spin-polarised): 1.7 min (79 atoms, 8 steps) and 2.1 min (80 atoms, 7 steps) on 16 vCPUs (Intel Xeon).", "r²SCAN+U single point, 3 runs (spin-polarised): from 16 s (10 atoms, 1,600 k-points) to 8.6 min (79 atoms, 200 k-points) on 16 vCPUs (Intel Xeon), summing to 9.8 min.", "r²SCAN+U single point (10 atoms, 128 k-points, spin-polarised): 13 s on 4 vCPUs (Intel Xeon).", "Together these used 4.0 vCPU-hours.", "Its runs, timed or not, include those on the perfect crystal, but not any shared ones behind its element's energy."]}}